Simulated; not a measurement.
{"formula": "LiSrInF6", "space_group": "P312", "property": "electric field gradients and quadrupole couplings", "method": {"name": "r²SCAN", "program": "dft", "known_error": "In our tests on 74 crystals, 83 quadrupole couplings of various elements lay typically 10% from the measured ones, and within 25% four times in five, though small ones can be far off."}, "notes": ["The gradients are for atoms at rest. Vzz is the tensor's principal value of largest size. A coupling is the size of eQVzz/h, for the isotope's tabulated quadrupole moment Q (Stone, IAEA, INDC(NDS)-0833, 2021).", "Spin–orbit coupling is left out, which can move the gradients at and beside In. In our tests it moved some heavy elements' by next to nothing, and Bi's in Bi₂Se₃ by over half.", "The remaining notes are on the crystal's structure and ground state.", "The gap of a halide in r²SCAN is typically 25 to 35% too narrow, by our tests."], "structure": {"cell": {"a": 5.341, "c": 5.288}, "sites": [["Li", "1a", 0, 0, 0], ["Sr", "1d", "1/3", "2/3", 0.5], ["In", "1e", "2/3", "1/3", 0], ["F", "6l", 0.3287, 0.0248, 0.2166]], "relaxed_in": "r²SCAN", "starting_structure": "a calculated one from the Alexandria database"}, "values": {"sites": {"Li": {"Vzz_1e21_V_per_m2": -0.056, "asymmetry": 0.0, "isotope": "7Li", "quadrupole_coupling_size_MHz": 0.054, "highest_NQR_line_MHz": 0.027}, "Sr": {"Vzz_1e21_V_per_m2": -2.85, "asymmetry": 0.0, "isotope": "87Sr", "quadrupole_coupling_size_MHz": 21.1, "highest_NQR_line_MHz": 3.51}, "In": {"Vzz_1e21_V_per_m2": 2.42, "asymmetry": 0.0, "Vzz_axis": "along c", "isotope": "115In", "quadrupole_coupling_size_MHz": 45.2, "highest_NQR_line_MHz": 7.53}, "F": {"Vzz_1e21_V_per_m2": 6.66, "asymmetry": 0.35}}}, "ground_state": {"method": "r²SCAN", "program": "dft", "energy_above_hull_meV_per_atom": 34, "magnetic_order": "none"}, "notes_on_the_results": {"notes": ["By Löwdin's projections, In's p orbital along the axis of Vzz holds 0.32 electrons, and the two across it 0.34 each on average. These counts move charge from anions to cations, so they compare only between sites with like neighbours, and to about 0.03 electron. In our tests an imbalance of under 0.2 electron followed the gradient poorly."]}, "run_times": {"this_property": ["r²SCAN single point with electric field gradients (9 atoms, 7×7×7 k-mesh): 17 s on 4 vCPUs (Intel Xeon).", "r²SCAN single point (9 atoms, 7×7×7 k-mesh): 22 s on 4 vCPUs (Intel Xeon).", "Together these used 2.6 vCPU-minutes."]}}